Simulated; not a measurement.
{"material": "amorphous Si₆₆Ca₃₄ oxynitride with 19% N", "nominal_atomic_percent": {"Ca": 13.51, "N": 11.45, "O": 48.81, "Si": 26.23}, "how_its_cells_were_made": "The learned potential PET-MAD-S 1.6 cooled 6 melts of about 102 atoms (starting temperature 3700 to 4100 K) at 82 to 90 K/ps, with its pressure corrected to DFT's, to 45% of their starting temperature, and then to 300 K in a few ps. VASP, in r²SCAN+rVV10 without spin, then relaxed each glass's atoms and volume at 0 K. Springs kept the hot anions from pairing. So fast a quench leaves more disorder than a real glass has, and the composition may really crystallise or unmix.", "cells": 6, "density": {"method": "The volume that VASP's r²SCAN+rVV10 gave after the learned potential's quench.", "known_error": "It was 4% from the measured density (root mean square) in 45 oxide glasses and dense films.", "g_per_cm3": 2.8}, "thermal_conductivity": {"method": "Calculated by the harmonic theory of Allen and Feldman, in r²SCAN+rVV10 without spin, by our plane-wave PAW DFT code. That relaxed each cell's atoms again at its volume, to 0.003 eV/Å, and found its force constants by perturbation theory, at 500 eV and Γ. They were interpolated to 4×4×4 wavevectors, with the long-ranged forces of the Born charges. A mode's diffusivity sums its couplings to the others by the heat flux, and we gave that sum's delta function a Gaussian's standard deviation of 1.3 to 1.4 meV, which is four spacings of the lower half of the modes. The modes have Bose–Einstein statistics, and the structure is frozen at every temperature. Anharmonicity, the long free paths of sound waves, any electrons' heat and a film's interfaces are left out.", "known_error": "It usually reads low, and it failed its check on films. For about 55 bulk oxide glasses at room temperature, it gave a median 0.8 of the measured value, and 0.65 to 1.1 for eight in ten. About a quarter of those were measured as diffusivities, which we multiplied by our own heat capacities. For 19 oxide and nitride films the median was 0.8 too, but that range was 0.5 to 1.6, and it predicted the changes between one laboratory's films no better than assuming none. In–Zn and In–Ga–Zn oxides read 0.45 to 0.75, and no oxide of Hf or Zr could be checked. Other temperatures are nearly unchecked, and the cold values can be much lower still, as Si₃N₄'s was at 100 K.", "numerical_tests": "In tests on three to fourteen oxide cells each, other k-points, a higher cutoff or HSE06 moved the value at 300 K by under 2%. Twice the atoms moved Al₂O₃'s by 2%, and SiO₂'s by −1 ± 8%. VASP's force constants, with our own sum, agreed within 3% in two cells.", "at_300_k_w_per_m_k": 0.88, "its_standard_error_over_the_cells": 0.009, "by_cell_at_300_k_w_per_m_k": {"1": 0.914, "2": 0.869, "3": 0.853, "4": 0.877, "5": 0.87, "6": 0.898}, "thermal_diffusivity_at_300_k_mm2_per_s": 0.434, "by_temperature_w_per_m_k": {"100 K": 0.446, "150 K": 0.621, "200 K": 0.738, "250 K": 0.82, "300 K": 0.88, "400 K": 0.961, "500 K": 1.01, "600 K": 1.04}}, "minimum_thermal_conductivity": {"method": "Cahill and Pohl's formula, for comparison, with the speeds of sound from Voigt's averages of VASP's r²SCAN+rVV10 elastic constants. For those a learned potential proposed how the ions follow a strain.", "known_error": "For about 75 oxides and nitrides, the value at 300 K was a median 1.0 times the measured one, and 0.7 to 1.6 for eight in ten. Such cells' Young's moduli average about a fifth under the measured ones, so the speeds are probably a tenth low.", "longitudinal_and_transverse_speeds_km_per_s": [6.41, 3.54], "at_300_k_w_per_m_k": 1.1, "at_high_temperature_w_per_m_k": 1.3}, "thermodynamics": {"method": "Our harmonic sums over the same r²SCAN+rVV10 modes of our DFT code, at constant volume.", "known_error": "They weren't checked against measurements. They leave out anharmonicity, expansion, the glass transition and the configurational entropy.", "heat_capacity_j_per_g_k": {"100 K": 0.268, "150 K": 0.421, "200 K": 0.543, "250 K": 0.642, "300 K": 0.723, "400 K": 0.841, "500 K": 0.918, "600 K": 0.969}, "vibrational_entropy_at_300_k_j_per_k_and_mole_of_atoms": 15.5, "zero_point_energy_mev_per_atom": 92.8}, "vibrations": {"method": "Our sums over the same harmonic r²SCAN+rVV10 modes and Allen–Feldman diffusivities of our DFT code, with the cells pooled. A participation ratio is 1 where all atoms share a mode's energy equally.", "known_error": "They weren't checked against measurements. In four cells of various glasses, VASP's wavenumbers agreed within about 5 cm⁻¹ (root mean square). So small a cell describes the lowest band poorly, and overstates a localised mode's participation ratio.", "columns": ["per cent of the modes", "their mean diffusivity in mm²/s", "per cent of the conductivity at 300 K", "their mean participation ratio at Γ", "per cent of the infrared intensity at Γ, by the Born charges of every cell"], "by_wavenumber_per_cm": {"0 to 100": [5.4, 0.847, 16.1, 0.32, 0.6], "100 to 200": [14.6, 0.612, 30.6, 0.37, 2.7], "200 to 300": [14.9, 0.466, 22.2, 0.41, 5.5], "300 to 400": [13.0, 0.355, 13.2, 0.44, 5.7], "400 to 500": [12.3, 0.314, 9.5, 0.42, 10.2], "500 to 600": [6.7, 0.22, 3.1, 0.35, 4.7], "600 to 700": [4.9, 0.162, 1.3, 0.26, 3.3], "700 to 800": [5.6, 0.168, 1.3, 0.24, 7.4], "800 to 900": [4.7, 0.101, 0.5, 0.13, 12.2], "900 to 1000": [6.9, 0.163, 0.9, 0.16, 21.6], "1000 to 1100": [6.9, 0.2, 0.8, 0.16, 17.2], "1100 to 1200": [3.5, 0.225, 0.4, 0.09, 7.5], "1200 to 1300": [0.5, 0.077, 0.0, 0.03, 1.3], "1300 to 1400": [0.1, 0.025, 0.0, 0.02, 0.2]}}, "dielectric_response": {"method": "Perturbation theory in r²SCAN+rVV10 by our DFT code, on a shifted 2×2×2 mesh, with the ions' part from the harmonic modes at Γ. One soft mode can dominate that part in a cell, so these are medians over every cell.", "known_error": "These weren't themselves checked against measurements. In 356 oxide cells both constants were a median 2% above those of a method in VASP, whose static constant erred by about 25% against measured oxides. That one was 1.6 to 1.8 times too high for five of nine films with much La or Zr, and only 0.4 to 0.6 of the four highest measured constants, those of Nb₂O₅, SrTa₂O₆, LaLuO₃ and a bismuth borate.", "electronic_dielectric_constant": 2.86, "static_dielectric_constant": 8.25, "mean_born_charges_e": {"Ca": 2.38, "N": -2.14, "O": -1.82, "Si": 3.1}}, "run_times": ["r²SCAN+rVV10 relaxation, perturbation theory with a field and Allen–Feldman sums in our DFT code, 6 runs (96 to 103 atoms): 414 to 545 s each on 16 vCPUs (AMD EPYC)."]}